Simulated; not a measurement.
{"subject": "A step of wet etching: the Ge–O bond of Ge(OH)₂F–OSiH₃, attacked in water by HF, with 3 further water molecules", "context": "The cluster is a free molecule that stands for one site of SiGe's oxide, with no lattice to hold it. The etchant is met in dilute HF. Clusters and etchants are crossed systematically, so this needn't be a workable etch, and one step's rate isn't a film's etch rate.", "cluster_smiles": "[OH][Ge:1]([OH])([F])[O:2][SiH3]", "etchant_smiles": "[FH:3]", "numbered_atoms": "1 is the centre, 2 leaves it, and 3 or an atom like it attacks. Protons on N, O, S and halogens are free to move, so the names are of the starting forms.", "total_charge": 0, "method": {"search": "A learned potential (OrbMol-v2), with a correction for the solvent that we fitted to DFT, searched at random for the complexes, intermediates and saddles, with protons passing directly or by way of the other molecules. It kept only paths on which the named etchant breaks the named bond, though a water may bind the centre too, and which leave the cluster's other bonds whole. So an attack by another of the molecules, on another bond or on a capping group may be faster. Most of that search ran on a quicker network that we taught to copy the potential, which then refined the lowest. All structures are closed shells, so no path by way of radicals, or of the solid's own electrons and holes, was searched.", "structures_and_vibrations": "B3LYP-D4 in PySCF, in a C-PCM continuum of water with SMD's radii (but at least 2 Å for metals), then converged the lowest candidates, followed each saddle downhill to both its ends by relaxations in short steps, and gave the vibrations, by differences of its forces. Its basis is def2-SVP on H to F, and def2-TZVP on heavier atoms without the main groups' f functions, with diffuse functions on N, chalcogens and halogens. Every structure, vibration and energy here is from DFT or beyond. ", "energies": "Final energies are single points by PySCF, in the def2-TZVPD basis with density fitting, in SMD's continuum of water at 25 °C, with SMD18's radii for Br and I and at least 2 Å for each metal. Elements past Kr have def2's scalar-relativistic core potentials, and there is no other relativity, no spin–orbit coupling and no counterpoise correction. The second continuum is C-PCM, with 1.2 times the van der Waals radii (1.32 Å for H, and at least 2.4 Å for metals) and no surface tensions. The values in a vacuum are on the same structures. There most ions with two or more negative charges don't bind their last electrons, which only the basis holds in. CCSD(T) is a composite estimate of its basis limit in a vacuum, with ωB97M-V's solvation energy added: Hartree–Fock in quadruple zeta, MP2's correlation extrapolated from triple and quadruple zeta (both by PySCF), and Psi4's DLPNO-CCSD(T) less its local MP2 in triple zeta, with its normal cut-offs, but for a tight one on pairs and looser ones on triples. The bases are jun-cc-pV(n+d)Z for H, B to F and Al to Cl, cc-pwCVnZ for the d block, and aug-cc-pwCVnZ less its highest diffuse shell for the heavier p block, with core potentials from Cu on. The d block's outer cores and the heavier p block's d shells are correlated, and other cores are frozen. On 14 small reactions of ours, the local approximation was 0.014 eV (0.6% of their mean size) from canonical CCSD(T) on average, and at most 0.04 eV (3%), and bound every complex a little too weakly.", "charges_and_bond_orders": "Charges, Wiberg's bond orders (both in intrinsic atomic orbitals) and frontier levels are ωB97M-V's in SMD. Atoms are numbered by their lines in that point's own structure, and angles are in degrees.", "free_energies": "A free energy adds to each method's energy the zero-point and thermal terms of a rigid rotor and harmonic oscillator, with Grimme's free-rotor entropy for soft modes, at 1 mol/L. Each state is the lowest arrangement that was found for it, with no symmetry number or entropy of conformers, so values are for one bond. Changes of conformer and of hydrogen bonds, the moves of protons away from an intermediate's centre or within the reactants' and products' complexes, and a metal's uptake of water are all taken to be fast.", "barriers_and_rates": "The barrier is the largest rise in free energy along the path, from the separate reactants, their complex, or any intermediate that is reached before that rise's top. B3LYP-D4, with estimated thermal terms, judges which minima off the path are so reached. But where such a minimum seemed deep enough to raise the barrier, and its way in lay within about 30 kJ/mol of that top, ωB97M-V at 25 °C settles it for all methods. Every method's barrier is along the path that is lowest by ωB97M-V, which needn't be its own lowest. Rates are Eyring's, with no tunnelling or recrossing. The continuum is that of pure water at 25 °C at every temperature, which is a rough stand-in for a hot or concentrated bath, and its own entropy is counted in the energy. Bringing molecules together costs a gas's entropy here, so a barrier from the separate reactants probably grows too fast with temperature, by roughly 15 kJ/mol in 100 K, and these rates give no reliable activation energy."}, "known_errors": "These calculations missed their check against measurements, in every method. On 31 measured rates of molecules in water, ωB97M-V's barriers are 13 kJ/mol (17%) off on average, which is over a hundredfold in rate. It orders 49 of 53 clearly different pairs of molecules' rates rightly, but its differences are about as far off as the measured ones are large. Against 19 etch rates of Si, Ge and their compounds, each taken as one site's barrier, it's 27 kJ/mol (30%) off, and orders only 16 of 21 clear pairs rightly, so it doesn't predict selectivities. Its 22 activation energies are 30 kJ/mol (51%) too low on average. No molecule tested an oxidation, fluoride's attack on Si, or any bond of Si or Ge but Si–O, and nothing tested HfO₂, ZrO₂, a low-k film or any III–V compound but AlN. In our own tests, three new searches in place of the one, with an earlier and less thorough way of following them up, moved 102 barriers by 4 kJ/mol (6%) on average, 13 of them by over 10, and by at most 26. Converging and vibrating the structures again in a triple-zeta basis on every atom moved 21 smaller cases' barriers by 1.2 kJ/mol (1.4%) on average, and by at most 4. The forces leave out the grid's response. Adding it, on a finer grid, moved 34 structures' free energies by 0.3 kJ/mol on average (0.4% of a typical barrier), and by at most 3.", "separate_reactants": {"about": "The zero of every level is the cluster alone at 1 mol/L, and the etchant together with its waters at 1 mol/L, each in the continuum.", "cluster": {"centre": "Ge2", "centre's_charge": 1.88, "centre's_neighbours": [{"atoms": "Ge2–O5", "group": "O(Si), which leaves", "length_ang": 1.743, "bond_order": 0.77, "charge": -0.97, "hydrogen_bonds_accepted": 0}, {"atoms": "Ge2–O1", "group": "OH", "length_ang": 1.756, "bond_order": 0.81, "charge": -0.85, "hydrogen_bonds_accepted": 0, "angle_from_the_leaving_atom": 109}, {"atoms": "Ge2–O3", "group": "OH", "length_ang": 1.758, "bond_order": 0.81, "charge": -0.85, "hydrogen_bonds_accepted": 0, "angle_from_the_leaving_atom": 114}, {"atoms": "Ge2–F4", "group": "F", "length_ang": 1.76, "bond_order": 0.62, "charge": -0.57, "hydrogen_bonds_accepted": 0, "angle_from_the_leaving_atom": 105}], "highest_filled_eV": -11.279, "lowest_empty_eV": 0.424, "imaginary_modes_counted_as_real_per_cm": ["40i", "33i"]}, "etchant_with_its_waters": {"molecules": "HF + 3 H₂O", "highest_filled_eV": -11.694}}, "mechanism": "associative: the centre takes a new group, and the bond breaks afterwards", "lowest_path_found": [{"point": "the reactants' complex", "molecules": "GeSiH₅O₃F + F⁻ + H₃O⁺ + 2 H₂O", "free_energy_at_25_C_kJ_per_mol": {"ωB97M-V": 21.8, "PBE0-D3(BJ)": 13.7, "r²SCAN-D4": 9.6, "LC-ωPBE-D3(BJ)": 19.8, "ωB97M-V in C-PCM": 30.1}, "energy_without_thermal_terms_by_ωB97M-V_kJ_per_mol": -39.0, "centre": "Ge2", "centre's_charge": 1.85, "centre's_neighbours": [{"atoms": "Ge2–O5", "group": "O(Si), which leaves", "length_ang": 1.751, "bond_order": 0.76, "charge": -0.97, "hydrogen_bonds_accepted": 0}, {"atoms": "Ge2–O1", "group": "OH", "length_ang": 1.759, "bond_order": 0.8, "charge": -0.85, "hydrogen_bonds_accepted": 1, "angle_from_the_leaving_atom": 109}, {"atoms": "Ge2–O3", "group": "OH", "length_ang": 1.753, "bond_order": 0.83, "charge": -0.88, "hydrogen_bonds_accepted": 0, "angle_from_the_leaving_atom": 114}, {"atoms": "Ge2–F4", "group": "F", "length_ang": 1.757, "bond_order": 0.63, "charge": -0.57, "hydrogen_bonds_accepted": 0, "angle_from_the_leaving_atom": 103}]}, {"point": "saddle 1", "what": "Between the two ends of its descents, Ge2–F7 forms and H16 moves from F7 to O10.", "unstable_mode_per_cm": "106i", "that_mode_mostly_changes": ["Ge2–F7", "O10–H16", "F7–H16"], "free_energy_at_25_C_kJ_per_mol": {"ωB97M-V": 22.9, "PBE0-D3(BJ)": 25.0, "r²SCAN-D4": 15.3, "LC-ωPBE-D3(BJ)": 27.6, "ωB97M-V in C-PCM": 26.3}, "energy_without_thermal_terms_by_ωB97M-V_kJ_per_mol": -40.2, "centre": "Ge2", "centre's_charge": 1.83, "centre's_neighbours": [{"atoms": "Ge2–O5", "group": "O(Si), which leaves", "length_ang": 1.753, "bond_order": 0.76, "charge": -0.97, "hydrogen_bonds_accepted": 0}, {"atoms": "Ge2–O1", "group": "OH", "length_ang": 1.764, "bond_order": 0.78, "charge": -0.84, "hydrogen_bonds_accepted": 1, "angle_from_the_leaving_atom": 112}, {"atoms": "Ge2–O3", "group": "OH", "length_ang": 1.766, "bond_order": 0.8, "charge": -0.86, "hydrogen_bonds_accepted": 0, "angle_from_the_leaving_atom": 120}, {"atoms": "Ge2–F4", "group": "F", "length_ang": 1.773, "bond_order": 0.59, "charge": -0.59, "hydrogen_bonds_accepted": 0, "angle_from_the_leaving_atom": 99}, {"atoms": "Ge2–F7", "group": "F", "length_ang": 2.536, "bond_order": 0.11, "charge": -0.59, "hydrogen_bonds_accepted": 1, "angle_from_the_leaving_atom": 80}], "other_changing_bonds": [{"atoms": "F7–H16", "length_ang": 1.153, "bond_order": 0.4}, {"atoms": "O10–H16", "length_ang": 1.197, "bond_order": 0.43}]}, {"point": "intermediate 1", "what": "an adduct", "molecules": "GeSiH₅O₃F₂⁻ + H₃O⁺ + 2 H₂O", "free_energy_at_25_C_kJ_per_mol": {"ωB97M-V": -1.0, "PBE0-D3(BJ)": 1.4, "r²SCAN-D4": -12.5, "LC-ωPBE-D3(BJ)": 4.7, "ωB97M-V in C-PCM": 4.8}, "energy_without_thermal_terms_by_ωB97M-V_kJ_per_mol": -76.4, "centre": "Ge2", "centre's_charge": 1.81, "centre's_neighbours": [{"atoms": "Ge2–O5", "group": "O(Si), which leaves", "length_ang": 1.783, "bond_order": 0.72, "charge": -0.98, "hydrogen_bonds_accepted": 0}, {"atoms": "Ge2–O1", "group": "OH", "length_ang": 1.814, "bond_order": 0.68, "charge": -0.82, "hydrogen_bonds_accepted": 1, "angle_from_the_leaving_atom": 120}, {"atoms": "Ge2–O3", "group": "OH", "length_ang": 1.803, "bond_order": 0.71, "charge": -0.84, "hydrogen_bonds_accepted": 1, "angle_from_the_leaving_atom": 121}, {"atoms": "Ge2–F4", "group": "F", "length_ang": 1.842, "bond_order": 0.51, "charge": -0.64, "hydrogen_bonds_accepted": 0, "angle_from_the_leaving_atom": 91}, {"atoms": "Ge2–F7", "group": "F", "length_ang": 1.867, "bond_order": 0.46, "charge": -0.6, "hydrogen_bonds_accepted": 1, "angle_from_the_leaving_atom": 90}]}, {"point": "saddle 2", "what": "Between the two ends of its descents, Ge2–O9 forms and H12 moves from O10 to O3.", "unstable_mode_per_cm": "85i", "that_mode_mostly_changes": ["Ge2–O9"], "free_energy_at_25_C_kJ_per_mol": {"ωB97M-V": 18.8, "PBE0-D3(BJ)": 27.7, "r²SCAN-D4": 11.3, "LC-ωPBE-D3(BJ)": 25.8, "ωB97M-V in C-PCM": 17.2}, "energy_without_thermal_terms_by_ωB97M-V_kJ_per_mol": -41.8, "centre": "Ge2", "centre's_charge": 1.82, "centre's_neighbours": [{"atoms": "Ge2–O5", "group": "O(Si), which leaves", "length_ang": 1.78, "bond_order": 0.7, "charge": -0.99, "hydrogen_bonds_accepted": 0}, {"atoms": "Ge2–O1", "group": "OH", "length_ang": 1.792, "bond_order": 0.75, "charge": -0.87, "hydrogen_bonds_accepted": 0, "angle_from_the_leaving_atom": 112}, {"atoms": "Ge2–O3", "group": "OH₂", "length_ang": 1.905, "bond_order": 0.51, "charge": -0.68, "hydrogen_bonds_accepted": 0, "angle_from_the_leaving_atom": 104}, {"atoms": "Ge2–F4", "group": "F", "length_ang": 1.822, "bond_order": 0.52, "charge": -0.62, "hydrogen_bonds_accepted": 0, "angle_from_the_leaving_atom": 97}, {"atoms": "Ge2–F7", "group": "F", "length_ang": 1.815, "bond_order": 0.54, "charge": -0.62, "hydrogen_bonds_accepted": 0, "angle_from_the_leaving_atom": 96}, {"atoms": "Ge2–O9", "group": "OH₂", "length_ang": 3.001, "bond_order": 0.05, "charge": -0.74, "hydrogen_bonds_accepted": 1, "angle_from_the_leaving_atom": 176}], "other_changing_bonds": [{"atoms": "O3–H12", "length_ang": 1.073, "bond_order": 0.56}, {"atoms": "O10–H12", "length_ang": 1.404, "bond_order": 0.26}], "other_imaginary_modes_counted_as_real_per_cm": ["56i"]}, {"point": "intermediate 2", "what": "an adduct", "molecules": "GeSiH₈O₄F₂ + 2 H₂O", "free_energy_at_25_C_kJ_per_mol": {"ωB97M-V": -1.3, "PBE0-D3(BJ)": 12.7, "r²SCAN-D4": -5.9, "LC-ωPBE-D3(BJ)": 8.2, "ωB97M-V in C-PCM": 1.6}, "energy_without_thermal_terms_by_ωB97M-V_kJ_per_mol": -73.0, "centre": "Ge2", "centre's_charge": 1.78, "centre's_neighbours": [{"atoms": "Ge2–O5", "group": "O(Si), which leaves", "length_ang": 1.819, "bond_order": 0.64, "charge": -1.0, "hydrogen_bonds_accepted": 0}, {"atoms": "Ge2–O1", "group": "OH", "length_ang": 1.828, "bond_order": 0.68, "charge": -0.9, "hydrogen_bonds_accepted": 0, "angle_from_the_leaving_atom": 168}, {"atoms": "Ge2–O3", "group": "OH₂", "length_ang": 2.047, "bond_order": 0.36, "charge": -0.68, "hydrogen_bonds_accepted": 0, "angle_from_the_leaving_atom": 84}, {"atoms": "Ge2–F4", "group": "F", "length_ang": 1.822, "bond_order": 0.53, "charge": -0.63, "hydrogen_bonds_accepted": 0, "angle_from_the_leaving_atom": 94}, {"atoms": "Ge2–F7", "group": "F", "length_ang": 1.826, "bond_order": 0.52, "charge": -0.62, "hydrogen_bonds_accepted": 0, "angle_from_the_leaving_atom": 93}, {"atoms": "Ge2–O9", "group": "OH₂", "length_ang": 2.019, "bond_order": 0.39, "charge": -0.69, "hydrogen_bonds_accepted": 0, "angle_from_the_leaving_atom": 87}]}, {"point": "saddle 3", "what": "Between the two ends of its descents, H21 moves from O9 to O10 and H22 moves from O10 to O8.", "unstable_mode_per_cm": "415i", "that_mode_mostly_changes": ["O10–H22", "O8–H22"], "free_energy_at_25_C_kJ_per_mol": {"ωB97M-V": 23.5, "PBE0-D3(BJ)": 31.6, "r²SCAN-D4": 8.5, "LC-ωPBE-D3(BJ)": 30.1, "ωB97M-V in C-PCM": 30.6}, "energy_without_thermal_terms_by_ωB97M-V_kJ_per_mol": -42.7, "note": "By ωB97M-V, with the thermal terms, it lies under a neighbouring minimum, and so is no barrier from that side.", "centre": "Ge2", "centre's_charge": 1.76, "centre's_neighbours": [{"atoms": "Ge2–O5", "group": "O(Si), which leaves", "length_ang": 1.88, "bond_order": 0.54, "charge": -0.96, "hydrogen_bonds_accepted": 1}, {"atoms": "Ge2–O1", "group": "OH", "length_ang": 1.825, "bond_order": 0.67, "charge": -0.91, "hydrogen_bonds_accepted": 0, "angle_from_the_leaving_atom": 90}, {"atoms": "Ge2–O3", "group": "OH₂", "length_ang": 2.176, "bond_order": 0.28, "charge": -0.68, "hydrogen_bonds_accepted": 0, "angle_from_the_leaving_atom": 85}, {"atoms": "Ge2–F4", "group": "F", "length_ang": 1.84, "bond_order": 0.5, "charge": -0.61, "hydrogen_bonds_accepted": 0, "angle_from_the_leaving_atom": 88}, {"atoms": "Ge2–F7", "group": "F", "length_ang": 1.843, "bond_order": 0.51, "charge": -0.64, "hydrogen_bonds_accepted": 0, "angle_from_the_leaving_atom": 168}, {"atoms": "Ge2–O9", "group": "OH", "length_ang": 1.852, "bond_order": 0.61, "charge": -0.84, "hydrogen_bonds_accepted": 1, "angle_from_the_leaving_atom": 97}], "other_changing_bonds": [{"atoms": "O8–H22", "length_ang": 1.162, "bond_order": 0.47}, {"atoms": "O9–H21", "length_ang": 1.564, "bond_order": 0.17}, {"atoms": "O10–H21", "length_ang": 1.021, "bond_order": 0.67}, {"atoms": "O10–H22", "length_ang": 1.262, "bond_order": 0.37}]}, {"point": "intermediate 3", "what": "an adduct", "molecules": "GeSiH₇O₄F₂⁻ + H₃O⁺ + H₂O", "free_energy_at_25_C_kJ_per_mol": {"ωB97M-V": 26.9, "PBE0-D3(BJ)": 36.8, "r²SCAN-D4": 14.2, "LC-ωPBE-D3(BJ)": 35.0, "ωB97M-V in C-PCM": 33.6}, "energy_without_thermal_terms_by_ωB97M-V_kJ_per_mol": -44.8, "centre": "Ge2", "centre's_charge": 1.76, "centre's_neighbours": [{"atoms": "Ge2–O5", "group": "O(Si), which leaves", "length_ang": 1.88, "bond_order": 0.54, "charge": -0.95, "hydrogen_bonds_accepted": 1}, {"atoms": "Ge2–O1", "group": "OH", "length_ang": 1.848, "bond_order": 0.62, "charge": -0.85, "hydrogen_bonds_accepted": 1, "angle_from_the_leaving_atom": 93}, {"atoms": "Ge2–O3", "group": "OH", "length_ang": 1.831, "bond_order": 0.66, "charge": -0.91, "hydrogen_bonds_accepted": 0, "angle_from_the_leaving_atom": 89}, {"atoms": "Ge2–F4", "group": "F", "length_ang": 1.842, "bond_order": 0.51, "charge": -0.63, "hydrogen_bonds_accepted": 0, "angle_from_the_leaving_atom": 172}, {"atoms": "Ge2–F7", "group": "F", "length_ang": 1.838, "bond_order": 0.5, "charge": -0.61, "hydrogen_bonds_accepted": 0, "angle_from_the_leaving_atom": 88}, {"atoms": "Ge2–O9", "group": "OH₂", "length_ang": 2.179, "bond_order": 0.28, "charge": -0.68, "hydrogen_bonds_accepted": 0, "angle_from_the_leaving_atom": 87}]}, {"point": "saddle 4", "what": "Between the two ends of its descents, H19 moves from O8 to O5.", "unstable_mode_per_cm": "517i", "that_mode_mostly_changes": ["O5–H19", "O8–H19"], "free_energy_at_25_C_kJ_per_mol": {"ωB97M-V": 21.3, "PBE0-D3(BJ)": 30.8, "r²SCAN-D4": 8.9, "LC-ωPBE-D3(BJ)": 28.5, "ωB97M-V in C-PCM": 23.8}, "energy_without_thermal_terms_by_ωB97M-V_kJ_per_mol": -43.5, "note": "By ωB97M-V, with the thermal terms, it lies under a neighbouring minimum, and so is no barrier from that side.", "centre": "Ge2", "centre's_charge": 1.77, "centre's_neighbours": [{"atoms": "Ge2–O5", "group": "O(Si), which leaves", "length_ang": 1.937, "bond_order": 0.46, "charge": -0.89, "hydrogen_bonds_accepted": 1}, {"atoms": "Ge2–O1", "group": "OH", "length_ang": 1.819, "bond_order": 0.68, "charge": -0.91, "hydrogen_bonds_accepted": 0, "angle_from_the_leaving_atom": 88}, {"atoms": "Ge2–O3", "group": "OH₂", "length_ang": 2.153, "bond_order": 0.3, "charge": -0.67, "hydrogen_bonds_accepted": 0, "angle_from_the_leaving_atom": 84}, {"atoms": "Ge2–F4", "group": "F", "length_ang": 1.832, "bond_order": 0.52, "charge": -0.63, "hydrogen_bonds_accepted": 0, "angle_from_the_leaving_atom": 169}, {"atoms": "Ge2–F7", "group": "F", "length_ang": 1.831, "bond_order": 0.51, "charge": -0.61, "hydrogen_bonds_accepted": 0, "angle_from_the_leaving_atom": 86}, {"atoms": "Ge2–O9", "group": "OH", "length_ang": 1.836, "bond_order": 0.64, "charge": -0.86, "hydrogen_bonds_accepted": 1, "angle_from_the_leaving_atom": 95}], "other_changing_bonds": [{"atoms": "O5–H19", "length_ang": 1.21, "bond_order": 0.41}, {"atoms": "O8–H19", "length_ang": 1.205, "bond_order": 0.42}]}, {"point": "intermediate 4", "what": "an adduct", "molecules": "GeSiH₈O₄F₂ + 2 H₂O", "free_energy_at_25_C_kJ_per_mol": {"ωB97M-V": 22.0, "PBE0-D3(BJ)": 35.2, "r²SCAN-D4": 16.1, "LC-ωPBE-D3(BJ)": 32.4, "ωB97M-V in C-PCM": 25.1}, "energy_without_thermal_terms_by_ωB97M-V_kJ_per_mol": -51.7, "centre": "Ge2", "centre's_charge": 1.78, "centre's_neighbours": [{"atoms": "Ge2–O5", "group": "OH(Si), which leaves", "length_ang": 2.07, "bond_order": 0.34, "charge": -0.82, "hydrogen_bonds_accepted": 0}, {"atoms": "Ge2–O1", "group": "OH₂", "length_ang": 2.02, "bond_order": 0.4, "charge": -0.68, "hydrogen_bonds_accepted": 0, "angle_from_the_leaving_atom": 84}, {"atoms": "Ge2–O3", "group": "OH", "length_ang": 1.822, "bond_order": 0.68, "charge": -0.91, "hydrogen_bonds_accepted": 0, "angle_from_the_leaving_atom": 91}, {"atoms": "Ge2–F4", "group": "F", "length_ang": 1.817, "bond_order": 0.54, "charge": -0.62, "hydrogen_bonds_accepted": 0, "angle_from_the_leaving_atom": 169}, {"atoms": "Ge2–F7", "group": "F", "length_ang": 1.834, "bond_order": 0.51, "charge": -0.61, "hydrogen_bonds_accepted": 0, "angle_from_the_leaving_atom": 82}, {"atoms": "Ge2–O9", "group": "OH", "length_ang": 1.835, "bond_order": 0.65, "charge": -0.87, "hydrogen_bonds_accepted": 1, "angle_from_the_leaving_atom": 89}]}, {"point": "saddle 5", "what": "Between the two ends of its descents, Ge2–O5 breaks.", "unstable_mode_per_cm": "58i", "that_mode_mostly_changes": ["Ge2–O5"], "free_energy_at_25_C_kJ_per_mol": {"ωB97M-V": 25.1, "PBE0-D3(BJ)": 38.5, "r²SCAN-D4": 22.8, "LC-ωPBE-D3(BJ)": 35.6, "ωB97M-V in C-PCM": 26.2}, "energy_without_thermal_terms_by_ωB97M-V_kJ_per_mol": -42.1, "centre": "Ge2", "centre's_charge": 1.8, "centre's_neighbours": [{"atoms": "Ge2–O5", "group": "OH(Si), which leaves", "length_ang": 2.665, "bond_order": 0.1, "charge": -0.89, "hydrogen_bonds_accepted": 0}, {"atoms": "Ge2–O1", "group": "OH", "length_ang": 1.799, "bond_order": 0.73, "charge": -0.86, "hydrogen_bonds_accepted": 0, "angle_from_the_leaving_atom": 78}, {"atoms": "Ge2–O3", "group": "OH", "length_ang": 1.798, "bond_order": 0.74, "charge": -0.88, "hydrogen_bonds_accepted": 0, "angle_from_the_leaving_atom": 77}, {"atoms": "Ge2–F4", "group": "F", "length_ang": 1.832, "bond_order": 0.53, "charge": -0.62, "hydrogen_bonds_accepted": 0, "angle_from_the_leaving_atom": 90}, {"atoms": "Ge2–F7", "group": "F", "length_ang": 1.788, "bond_order": 0.57, "charge": -0.61, "hydrogen_bonds_accepted": 0, "angle_from_the_leaving_atom": 174}, {"atoms": "Ge2–O9", "group": "OH₂", "length_ang": 1.975, "bond_order": 0.43, "charge": -0.69, "hydrogen_bonds_accepted": 0, "angle_from_the_leaving_atom": 82}]}, {"point": "the products' complex", "molecules": "GeH₃O₃F₂⁻ + SiH₄O + H₃O⁺ + H₂O", "free_energy_at_25_C_kJ_per_mol": {"ωB97M-V": 11.4, "PBE0-D3(BJ)": 12.0, "r²SCAN-D4": -0.9, "LC-ωPBE-D3(BJ)": 16.4, "ωB97M-V in C-PCM": 18.1}, "energy_without_thermal_terms_by_ωB97M-V_kJ_per_mol": -60.9, "centre": "Ge2", "centre's_charge": 1.81, "centre's_neighbours": [{"atoms": "Ge2–O5", "group": "OH(Si), which leaves", "length_ang": 4.115, "bond_order": 0, "charge": -0.88, "hydrogen_bonds_accepted": 1}, {"atoms": "Ge2–O1", "group": "OH", "length_ang": 1.805, "bond_order": 0.7, "charge": -0.84, "hydrogen_bonds_accepted": 1}, {"atoms": "Ge2–O3", "group": "OH", "length_ang": 1.789, "bond_order": 0.76, "charge": -0.88, "hydrogen_bonds_accepted": 0}, {"atoms": "Ge2–F4", "group": "F", "length_ang": 1.841, "bond_order": 0.5, "charge": -0.64, "hydrogen_bonds_accepted": 0}, {"atoms": "Ge2–F7", "group": "F", "length_ang": 1.876, "bond_order": 0.45, "charge": -0.61, "hydrogen_bonds_accepted": 1}, {"atoms": "Ge2–O9", "group": "OH", "length_ang": 1.817, "bond_order": 0.67, "charge": -0.82, "hydrogen_bonds_accepted": 1}]}], "barrier": {"at_25_C_kJ_per_mol": {"ωB97M-V": 28.2, "PBE0-D3(BJ)": 38.5, "r²SCAN-D4": 35.3, "LC-ωPBE-D3(BJ)": 35.6, "ωB97M-V in C-PCM": 33.6}, "range_over_the_methods_kJ_per_mol": 10.3, "that_range_as_percent_of_ωB97M-V's_barrier": 37, "by_ωB97M-V_it_runs": "from intermediate 2 to intermediate 3", "its_parts_by_ωB97M-V_kJ_per_mol": {"energy_in_a_vacuum": -19.7, "the_continuum": 47.9, "zero_point_energy": -2.3, "thermal_enthalpy": -2.4, "minus_T_times_entropy": 4.7}, "the_same_rise_by_the_structures'_B3LYP-D4_kJ_per_mol": 22.0}, "rates": [{"celsius": 25, "barrier_by_ωB97M-V_kJ_per_mol": 28.2, "log10_of_the_rate_per_second_with_1_mol_per_L_of_etchant": {"ωB97M-V": 7.9, "PBE0-D3(BJ)": 6.0, "r²SCAN-D4": 6.6, "LC-ωPBE-D3(BJ)": 6.6, "ωB97M-V in C-PCM": 6.9}, "log10_of_the_dilute_rate_constant_from_the_separate_reactants_by_ωB97M-V_L_per_mol_s": 8.1}, {"celsius": 80, "barrier_by_ωB97M-V_kJ_per_mol": 37.9, "log10_of_the_rate_per_second_with_1_mol_per_L_of_etchant": {"ωB97M-V": 7.3, "PBE0-D3(BJ)": 5.7, "r²SCAN-D4": 7.8, "LC-ωPBE-D3(BJ)": 6.1, "ωB97M-V in C-PCM": 6.3}}], "another_path": {"mechanism": "associative: the centre takes a new group, and the bond breaks afterwards", "points": ["the reactants' complex", "saddle 1", "intermediate 1", {"point": "saddle 6", "what": "Between the two ends of its descents, H21 moves from O10 to O5.", "unstable_mode_per_cm": "297i", "that_mode_mostly_changes": ["O10–H21", "O5–H21"], "free_energy_at_25_C_kJ_per_mol": {"ωB97M-V": 12.7, "PBE0-D3(BJ)": 14.2, "r²SCAN-D4": 2.2, "LC-ωPBE-D3(BJ)": 15.0, "ωB97M-V in C-PCM": 8.9}, "energy_without_thermal_terms_by_ωB97M-V_kJ_per_mol": -46.9, "note": "By ωB97M-V, with the thermal terms, it lies under a neighbouring minimum, and so is no barrier from that side.", "centre": "Ge2", "centre's_charge": 1.83, "centre's_neighbours": [{"atoms": "Ge2–O5", "group": "OH(Si), which leaves", "length_ang": 1.944, "bond_order": 0.45, "charge": -0.87, "hydrogen_bonds_accepted": 0}, {"atoms": "Ge2–O1", "group": "OH", "length_ang": 1.79, "bond_order": 0.73, "charge": -0.84, "hydrogen_bonds_accepted": 1, "angle_from_the_leaving_atom": 88}, {"atoms": "Ge2–O3", "group": "OH", "length_ang": 1.783, "bond_order": 0.75, "charge": -0.86, "hydrogen_bonds_accepted": 0, "angle_from_the_leaving_atom": 87}, {"atoms": "Ge2–F4", "group": "F", "length_ang": 1.776, "bond_order": 0.6, "charge": -0.59, "hydrogen_bonds_accepted": 0, "angle_from_the_leaving_atom": 88}, {"atoms": "Ge2–F7", "group": "F", "length_ang": 1.831, "bond_order": 0.53, "charge": -0.63, "hydrogen_bonds_accepted": 0, "angle_from_the_leaving_atom": 178}], "other_changing_bonds": [{"atoms": "O5–H21", "length_ang": 1.151, "bond_order": 0.47}, {"atoms": "O10–H21", "length_ang": 1.27, "bond_order": 0.36}]}, {"point": "intermediate 5", "what": "an adduct", "molecules": "GeSiH₆O₃F₂ + 3 H₂O", "free_energy_at_25_C_kJ_per_mol": {"ωB97M-V": 13.4, "PBE0-D3(BJ)": 16.7, "r²SCAN-D4": 5.9, "LC-ωPBE-D3(BJ)": 16.9, "ωB97M-V in C-PCM": 8.3}, "energy_without_thermal_terms_by_ωB97M-V_kJ_per_mol": -48.7, "centre": "Ge2", "centre's_charge": 1.84, "centre's_neighbours": [{"atoms": "Ge2–O5", "group": "OH(Si), which leaves", "length_ang": 1.969, "bond_order": 0.42, "charge": -0.85, "hydrogen_bonds_accepted": 0}, {"atoms": "Ge2–O1", "group": "OH", "length_ang": 1.786, "bond_order": 0.73, "charge": -0.83, "hydrogen_bonds_accepted": 1, "angle_from_the_leaving_atom": 87}, {"atoms": "Ge2–O3", "group": "OH", "length_ang": 1.779, "bond_order": 0.76, "charge": -0.86, "hydrogen_bonds_accepted": 0, "angle_from_the_leaving_atom": 85}, {"atoms": "Ge2–F4", "group": "F", "length_ang": 1.772, "bond_order": 0.6, "charge": -0.58, "hydrogen_bonds_accepted": 0, "angle_from_the_leaving_atom": 87}, {"atoms": "Ge2–F7", "group": "F", "length_ang": 1.824, "bond_order": 0.54, "charge": -0.62, "hydrogen_bonds_accepted": 0, "angle_from_the_leaving_atom": 178}]}, {"point": "saddle 7", "what": "Between the two ends of its descents, Ge2–O5 breaks.", "unstable_mode_per_cm": "49i", "that_mode_mostly_changes": ["Ge2–O5"], "free_energy_at_25_C_kJ_per_mol": {"ωB97M-V": 28.6, "PBE0-D3(BJ)": 32.4, "r²SCAN-D4": 24.2, "LC-ωPBE-D3(BJ)": 37.3, "ωB97M-V in C-PCM": 26.2}, "energy_without_thermal_terms_by_ωB97M-V_kJ_per_mol": -37.8, "centre": "Ge2", "centre's_charge": 1.86, "centre's_neighbours": [{"atoms": "Ge2–O5", "group": "OH(Si), which leaves", "length_ang": 2.686, "bond_order": 0.1, "charge": -0.88, "hydrogen_bonds_accepted": 1}, {"atoms": "Ge2–O1", "group": "OH", "length_ang": 1.742, "bond_order": 0.86, "charge": -0.87, "hydrogen_bonds_accepted": 0, "angle_from_the_leaving_atom": 85}, {"atoms": "Ge2–O3", "group": "OH", "length_ang": 1.748, "bond_order": 0.84, "charge": -0.86, "hydrogen_bonds_accepted": 0, "angle_from_the_leaving_atom": 82}, {"atoms": "Ge2–F4", "group": "F", "length_ang": 1.76, "bond_order": 0.61, "charge": -0.56, "hydrogen_bonds_accepted": 0, "angle_from_the_leaving_atom": 74}, {"atoms": "Ge2–F7", "group": "F", "length_ang": 1.768, "bond_order": 0.61, "charge": -0.59, "hydrogen_bonds_accepted": 0, "angle_from_the_leaving_atom": 171}]}, "the products' complex"], "barrier_at_25_C_kJ_per_mol": {"ωB97M-V": 29.9, "PBE0-D3(BJ)": 32.4, "r²SCAN-D4": 36.7, "LC-ωPBE-D3(BJ)": 37.3, "ωB97M-V in C-PCM": 30.1}}, "net_reaction": {"about": "That bond's reaction with the neutral reagent, between separate molecules in the continuum with no explicit water, each at 1 mol/L but for water, which is pure. Against eight measured equilibria, ωB97M-V's net reactions are 28 kJ/mol (109%) too favourable for the four in which HF replaces a borate's OH, and 6 (47%) off on average for the rest. Against the NBS tables (Wagman et al., J. Phys. Chem. Ref. Data 11, Suppl. 2, 1982), ωB97M-V in SMD hydrates a lone HF 14 kJ/mol (43%) too weakly, and a water 4 kJ/mol (16%) too strongly, which by itself makes the side with HF too high.", "smiles": "F + [OH][Ge]([OH])([F])[O][SiH3] >> O[SiH3] + [OH][Ge]([OH])([F])[F]", "free_energy_at_25_C_kJ_per_mol": {"ωB97M-V": -17.1, "PBE0-D3(BJ)": -16.2, "r²SCAN-D4": -21.1, "LC-ωPBE-D3(BJ)": -15.0, "CCSD(T)": -12.5, "ωB97M-V in C-PCM": -11.9}, "energy_without_thermal_terms_by_ωB97M-V_kJ_per_mol": -13.1}, "other_saddles_or_held_points": {"about": "These are the structures' own B3LYP-D4 energies, with no thermal terms, above the reactants' complex. None is on the paths above.", "list": [{"between": ["the products' complex", "intermediate 1"], "is_a_saddle": true, "energy_kJ_per_mol": 37.5, "changing_bonds_ang": ["Ge–O 2.86"]}]}, "starts_in_the_search": 9310, "series": ["Ge–OSiH₃, with OH or F on the centre, in which what changes is the number of F groups on the centre", "Ge(OH)₂F–OSiH₃ with each etchant"], "structures_ang": {"the separate cluster": ["O -0.633 0.822 -1.717", "Ge 0.634 -0.098 -0.923", "O 2.183 0.728 -1.031", "F 0.801 -1.667 -1.704", "O 0.139 -0.452 0.711", "Si -1.137 -0.211 1.744", "H -0.406 1.087 -2.625", "H 2.908 0.235 -0.610", "H -2.384 -0.746 1.149", "H -0.810 -0.936 2.991", "H -1.296 1.237 2.016"], "the reactants' complex": ["O 1.702 0.217 -0.800", "Ge 0.784 1.669 -0.419", "O -0.773 1.833 -1.208", "F 1.714 3.065 -0.942", "O 0.729 1.871 1.319", "Si -0.173 1.404 2.626", "F -1.732 -0.565 -1.796", "O 0.683 -0.927 -2.961", "O 0.914 -1.882 0.813", "O -1.604 -1.651 0.288", "H 1.397 -0.212 -1.658", "H -1.169 0.954 -1.450", "H -0.391 2.596 3.477", "H -1.476 0.852 2.181", "H 0.571 0.372 3.384", "H -0.247 -0.911 -2.640", "H -0.619 -1.738 0.550", "H 0.912 -1.866 -3.042", "H 1.164 -1.751 1.741", "H 1.316 -1.128 0.319", "H -2.025 -1.088 0.961", "H -1.677 -1.113 -0.741"], "saddle 1": ["O 1.311 -0.621 0.639", "Ge 1.121 1.106 0.944", "O 0.110 1.639 2.290", "F 2.703 1.542 1.616", "O 1.174 2.053 -0.531", "Si 0.192 2.384 -1.824", "F -1.272 0.817 0.155", "O 0.536 -1.723 -1.800", "O -0.485 -2.277 1.894", "O -1.694 -1.430 -0.383", "H 0.693 -1.190 1.165", "H -0.822 1.516 2.036", "H 1.033 3.188 -2.745", "H -0.985 3.189 -1.426", "H -0.234 1.149 -2.521", "H -1.513 -0.277 -0.119", "H 0.572 -1.088 -2.533", "H 0.986 -1.273 -1.049", "H -0.857 -1.985 2.742", "H -0.203 -3.195 2.036", "H -1.412 -1.893 0.447", "H -0.956 -1.629 -1.034"], "intermediate 1": ["O 1.413 1.022 0.126", "Ge -0.367 1.152 0.452", "O -1.537 0.894 -0.895", "F -0.323 2.967 0.139", "O -0.939 1.423 2.119", "Si -1.271 0.365 3.346", "F -0.379 -0.694 0.733", "O 1.221 -2.650 -0.189", "O -0.294 -0.374 -3.009", "O 1.889 -0.719 -1.739", "H 1.786 1.902 -0.051", "H -1.832 1.755 -1.237", "H -2.379 -0.556 2.992", "H -1.687 1.197 4.501", "H -0.076 -0.426 3.727", "H 0.550 -2.072 0.240", "H -0.814 0.097 -2.310", "H 0.719 -3.368 -0.606", "H -0.245 0.240 -3.758", "H 1.053 -0.584 -2.335", "H 1.707 -1.580 -1.213", "H 1.807 0.011 -1.033"], "saddle 2": ["O 1.075 -1.270 1.678", "Ge 0.584 -0.846 0.007", "O -0.697 0.124 -1.015", "F -0.703 -2.135 0.062", "O 1.612 -1.623 -1.221", "Si 1.520 -3.090 -1.970", "F 1.490 0.726 0.044", "O -0.512 3.097 1.553", "O -1.302 0.503 1.912", "O -0.852 2.596 -1.044", "H 1.717 -0.621 2.007", "H -0.741 1.197 -1.019", "H 0.294 -3.194 -2.800", "H 2.713 -3.199 -2.843", "H 1.530 -4.200 -0.984", "H -2.258 0.384 1.805", "H -1.079 0.011 2.718", "H -1.595 -0.250 -0.997", "H -1.142 3.712 1.957", "H -0.817 2.195 1.818", "H -0.130 2.980 -1.566", "H -0.708 2.903 -0.103"], "intermediate 2": ["O 1.446 2.478 -1.108", "Ge 0.003 1.501 -0.556", "O 0.693 -0.006 -1.756", "F -1.052 2.046 -1.938", "O -1.177 0.245 0.027", "Si -2.223 0.249 1.287", "F -0.642 2.777 0.581", "O 0.144 -2.490 -0.953", "O 1.251 0.869 0.898", "O 1.251 -1.655 1.432", "H 1.190 3.034 -1.859", "H 0.493 -0.944 -1.469", "H -1.546 0.535 2.579", "H -3.321 1.234 1.106", "H -2.821 -1.109 1.361", "H 2.173 1.141 0.754", "H 0.674 -1.861 2.184", "H 1.646 0.053 -1.936", "H 0.553 -3.219 -1.447", "H -0.809 -2.678 -0.952", "H 1.251 -0.129 1.117", "H 0.822 -2.073 0.649"], "saddle 3": ["O -0.088 -0.664 -1.874", "Ge 1.084 -0.160 -0.569", "O 1.438 1.637 -1.743", "F 2.287 0.667 0.550", "O -0.279 0.841 0.252", "Si -0.108 2.053 1.360", "F 2.519 -0.818 -1.520", "O -2.510 -0.435 0.192", "O 0.925 -1.669 0.493", "O -1.484 -2.540 0.795", "H 0.376 -1.211 -2.526", "H 1.439 1.457 -2.699", "H 0.723 3.169 0.848", "H -1.480 2.564 1.620", "H 0.458 1.572 2.644", "H 1.410 -1.567 1.326", "H -1.654 -3.227 0.129", "H 2.302 2.039 -1.551", "H -3.086 -0.110 0.905", "H -1.670 0.152 0.189", "H -0.505 -2.270 0.694", "H -2.095 -1.480 0.484"], "intermediate 3": ["O 1.111 1.216 1.005", "Ge 1.032 -0.505 0.336", "O -0.226 -1.251 1.437", "F 2.416 -1.106 1.393", "O -0.322 -0.083 -0.898", "Si -0.139 0.252 -2.510", "F 2.258 -0.220 -1.004", "O -1.216 2.092 1.889", "O 1.084 -2.479 -0.583", "O -2.424 0.701 0.236", "H 1.833 1.294 1.647", "H 0.206 -1.570 2.243", "H -1.512 0.474 -3.031", "H 0.656 1.482 -2.741", "H 0.473 -0.880 -3.244", "H 1.953 -2.716 -0.948", "H 0.859 -3.178 0.054", "H -1.296 3.042 1.704", "H -0.285 1.829 1.608", "H -1.593 0.306 -0.264", "H -2.880 -0.034 0.684", "H -1.988 1.332 0.986"], "saddle 4": ["O -0.933 1.682 -0.092", "Ge 0.747 0.987 -0.031", "O 0.846 1.411 -2.139", "F 1.549 2.621 0.171", "O 0.008 -0.707 -0.612", "Si 0.856 -1.984 -1.284", "F 2.379 0.245 -0.404", "O -2.151 -1.214 0.339", "O 0.775 0.557 1.754", "O -1.471 -0.529 2.737", "H -0.899 2.622 0.142", "H 0.328 2.201 -2.374", "H 1.555 -1.559 -2.514", "H -0.176 -2.995 -1.622", "H 1.811 -2.571 -0.319", "H -0.620 -0.096 2.448", "H 1.588 0.087 1.994", "H 1.750 1.579 -2.455", "H -1.095 -0.942 -0.175", "H -2.838 -0.631 -0.024", "H -2.016 -0.942 1.313", "H -1.996 0.176 3.146"], "intermediate 4": ["O -0.531 1.650 0.793", "Ge -1.585 0.114 0.014", "O -2.431 -1.302 -0.761", "F -3.065 0.922 0.691", "O 0.224 -0.439 -0.825", "Si 0.874 0.067 -2.301", "F -1.659 1.162 -1.489", "O 1.462 -1.483 1.199", "O -1.105 -0.787 1.538", "O 1.945 1.221 1.435", "H 0.442 1.480 1.050", "H 1.768 -2.400 1.267", "H 1.108 1.525 -2.284", "H 2.160 -0.657 -2.419", "H -0.046 -0.321 -3.386", "H -1.699 -1.544 1.659", "H 2.151 1.535 2.329", "H -2.863 -1.032 -1.586", "H 0.819 -0.930 -0.173", "H 0.549 -1.443 1.581", "H -0.532 2.416 0.194", "H 2.014 0.243 1.476"], "saddle 5": ["O 0.556 1.866 0.381", "Ge 1.644 0.706 -0.461", "O 2.258 -0.932 -0.875", "F 2.979 0.974 0.765", "O 0.378 -0.865 1.281", "Si -0.725 -0.192 2.328", "F 2.351 1.724 -1.749", "O -2.073 1.661 -1.310", "O 0.095 0.222 -1.586", "O -0.628 -2.264 -0.877", "H 1.056 2.314 1.081", "H 3.017 -1.145 -0.309", "H -1.288 -1.255 3.201", "H 0.009 0.786 3.158", "H -1.849 0.459 1.612", "H -0.729 0.798 -1.475", "H -0.198 -0.721 -1.446", "H -2.340 1.625 -0.377", "H -2.824 1.285 -1.798", "H 0.038 -1.535 0.645", "H -0.159 -3.014 -1.278", "H -1.570 -2.496 -0.912"], "the products' complex": ["O -2.187 -0.940 1.088", "Ge -1.935 -0.636 -0.673", "O -2.287 -1.884 -1.906", "F -3.637 0.038 -0.873", "O 2.086 -0.102 0.017", "Si 3.490 -0.253 -0.865", "F -0.192 -1.300 -0.475", "O 0.456 1.819 0.630", "O -1.206 0.960 -1.144", "O -0.723 0.790 2.626", "H -3.114 -0.764 1.321", "H -1.251 0.098 2.151", "H 4.062 -1.611 -0.693", "H 3.235 -0.010 -2.306", "H 4.413 0.769 -0.326", "H -0.119 0.305 3.211", "H -1.907 1.593 -1.372", "H -1.510 -2.449 -2.038", "H 1.293 -0.652 -0.207", "H 0.019 1.449 1.500", "H 1.231 1.199 0.439", "H -0.216 1.583 -0.105"], "saddle 6": ["O -1.039 -1.274 -0.918", "Ge -1.551 -1.135 0.791", "O -0.764 -1.936 2.176", "F -2.804 0.082 1.110", "O -0.228 0.275 1.001", "Si 1.178 0.266 1.925", "F -2.831 -2.433 0.619", "O 1.523 -0.731 -1.759", "O 1.183 1.904 -2.273", "O -0.583 2.232 -0.379", "H -1.546 -1.962 -1.380", "H -1.183 -2.789 2.375", "H 0.849 0.315 3.365", "H 1.989 -0.927 1.610", "H 1.899 1.496 1.527", "H 2.006 2.377 -2.075", "H 1.712 -1.284 -2.532", "H 0.614 -0.987 -1.473", "H 1.391 0.941 -2.137", "H -1.471 2.209 -0.772", "H -0.419 1.199 0.343", "H 0.076 2.163 -1.145"], "intermediate 5": ["O -1.071 -1.261 -0.927", "Ge -1.564 -1.161 0.788", "O -0.729 -1.947 2.148", "F -2.800 0.061 1.138", "O -0.224 0.266 0.998", "Si 1.175 0.277 1.948", "F -2.837 -2.458 0.634", "O 1.509 -0.740 -1.747", "O 1.214 1.901 -2.310", "O -0.585 2.268 -0.397", "H -1.580 -1.940 -1.400", "H -1.130 -2.804 2.367", "H 0.813 0.313 3.379", "H 2.002 -0.902 1.631", "H 1.874 1.523 1.561", "H 2.044 2.362 -2.111", "H 1.699 -1.303 -2.512", "H 0.596 -0.984 -1.466", "H 1.403 0.939 -2.153", "H -1.470 2.256 -0.796", "H -0.406 1.136 0.383", "H 0.067 2.196 -1.157"], "saddle 7": ["O 2.354 0.070 0.853", "Ge 1.645 -1.507 0.636", "O 0.863 -2.061 -0.826", "F 0.937 -2.167 2.106", "O -0.689 -0.219 0.961", "Si -1.716 -0.598 2.216", "F 3.090 -2.524 0.628", "O -1.051 -0.328 -1.656", "O 0.206 1.970 -2.426", "O 0.736 2.122 0.333", "H 1.765 0.849 0.625", "H 0.163 -1.456 -1.185", "H -2.947 0.224 2.109", "H -0.999 -0.271 3.466", "H -2.095 -2.030 2.192", "H -0.679 0.499 -2.050", "H -1.038 -0.228 0.030", "H -1.813 -0.589 -2.195", "H 0.975 1.835 -3.004", "H -0.297 2.691 -2.838", "H 0.004 1.566 0.665", "H 0.587 2.153 -0.638"]}, "run_times": ["search by a learned potential (OrbMol-v2) plus a model of solvation, 3 runs (11 to 22 atoms): 71 to 1,472 s each on 16 vCPUs (AMD EPYC).", "convergence of saddles, with the descents to their ends, by B3LYP-D4 in C-PCM water, in PySCF, 9 runs (22 atoms): 301 to 924 s each on 8 vCPUs (AMD EPYC, Intel Xeon).", "relaxation of the lowest candidates by B3LYP-D4 in C-PCM water, in PySCF, 7 runs (22 atoms): 284 to 457 s each on 8 vCPUs (AMD EPYC, Intel Xeon).", "vibrations by B3LYP-D4 in C-PCM water, in PySCF, 14 runs (22 atoms): 438 to 688 s each on 16 vCPUs (AMD EPYC, Intel Xeon).", "def2-TZVPD single points in PySCF, in four functionals in SMD water, and in ωB97M-V also in C-PCM and a vacuum, 21 runs (2 to 22 atoms): 11 to 890 s each on 4 vCPUs (AMD EPYC, Intel Xeon).", "relaxation of the lowest candidates by B3LYP-D4 in C-PCM water, in PySCF, 5 runs (2 to 11 atoms): 12 to 158 s each on 4 vCPUs (AMD EPYC).", "vibrations by B3LYP-D4 in C-PCM water, in PySCF, 5 runs (2 to 11 atoms): 7 to 219 s each on 4 vCPUs (AMD EPYC).", "search by a learned potential (OrbMol-v2) plus a model of solvation, 3 runs (2 to 7 atoms): 11 to 128 s each on 4 vCPUs (AMD EPYC)."]}